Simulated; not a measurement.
{"formula": "CaCu3V4O12", "space_group": "R-3", "property": "band gap", "method": {"name": "HSE06, without phonons or spin–orbit coupling", "program": "dft", "known_error": "In our tests on 44 magnetic insulators of 3d metals, HSE06 missed the measured gap, mostly an edge of absorption, by 0.7 eV on average, and was usually too wide."}, "notes": ["The least direct gap is taken within one spin.", "HSE06's band edges were sought on its k-mesh, at points where the ground state's bands lie at or near their edges, and where its own levels pointed to a narrower gap. So a place that symmetry doesn't fix is usually taken from those bands, and is only rough.", "HSE06 can hold up moments and open a false gap in a compound that is really a metal, as many with one d electron or a mixed valence are.", "Coordinates of k are in the reciprocal axes of the conventional cell.", "The remaining notes are on the crystal's structure and ground state.", "The measured crystal that matches it was made under high pressure, and may be only metastable at normal pressure.", "r²SCAN binds monovalent Cu in oxides too weakly against divalent Cu and the metal, by about 0.1 eV for each Cu atom in our test against measurement. So it makes Cu₂O unstable against CuO and Cu, though the real one is stable.", "r²SCAN+U can choose the wrong magnetic order, or give one to a crystal that really has none.", "With a U, an order of the d orbitals can distort a crystal far more than it really does."], "caution": "The crystal's structure or ground state is in some doubt; see the notes after the results.", "values": {"band_gap_eV": 1.65, "gap_type": "indirect", "valence_top_at": "near k = (0.6, −0.1, 0.4)", "conduction_bottom_at": "Γ", "least_direct_gap_eV": 1.86, "least_direct_gap_at": "zone-boundary point k = (0.5, 0.5, 0)", "sizes_of_the_largest_moments_within_atomic_spheres_μB": {"V": 0.78, "Cu": 0.72}}, "structure": {"cell": {"a": 10.324, "c": 6.3}, "sites": [["Ca", "3a", 0, 0, 0], ["Cu", "9e", 0.5, 0, 0], ["V", "3b", 0, 0, 0.5], ["V", "9d", 0.5, 0, 0.5], ["O", "18f", 0.0183, 0.1593, 0.6789], ["O", "18f", 0.0443, 0.2645, 0.074]], "relaxed_in": "r²SCAN+U (U = 1 eV on V)", "starting_structure": "a measured one from the Crystallography Open Database"}, "ground_state": {"method": "r²SCAN+U", "program": "dft", "energy_above_hull_meV_per_atom": 14, "band_gap_eV": 0.0, "magnetic_order": "ferrimagnetic"}, "notes_on_the_results": {"notes": ["Both edges belong to the majority spin.", "The structure was relaxed as a metal's, since r²SCAN+U leaves it no gap.", "The remaining notes are on the crystal's structure and ground state.", "The crystal's relaxation began in space group Im-3 with 20 atoms in the primitive cell, and didn't keep that symmetry.", "The crystal comes out as a metal with its U, which suits insulators: a U favours moments, and an order of charges or orbitals that would open a gap can be missed."]}, "run_times": {"this_property": ["HSE06 single point with band energies, 2 runs (20 atoms, 100 k-points, spin-polarised): 3.6 min (bands at 7 k-points) and 8.8 min (bands at 3 k-points) on 16 vCPUs."]}}